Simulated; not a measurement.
{"material": "perovskite LaAlO₃, as a (001) film at +3% biaxial strain", "wanted": "its permittivity, soft modes and gap, as a capacitor's dielectric", "series": ["perovskite LaAlO₃, as a (001) film under biaxial strain: the strain changes", "perovskite LaMO₃, as a (001) film at +3% biaxial strain: M changes"], "method": "Plane-wave PAW DFT in VASP 6.6.1 (a patched build, r10), at 0 K and without spin, in a neutral periodic cell, La₄Al₄O₁₂. It has a cutoff of 600 eV, mostly the GW potentials, a correction for Pulay stress, and 16 k-points, moved a quarter of a step off Γ. The learned potential PET-MAD searched for distortions from 34 shaken starts, in 2 orientations, and PBEsol relaxed its lowest 3 minima and went on from the lowest. Each functional relaxed the atoms and the lattice itself, and went on downhill wherever a vibration at Γ was unstable, alone or with a strain, whose stiffness was taken from the learned potential. So only distortions with this cell's period were tried. The film is a bulk cell with no surfaces, which can stretch and shear out of its plane. Its strain is counted from the stress-free cell's lattice in the same functional, made cubic at its own volume, and is positive in tension. Force constants are by central differences: along all 57 directions in PBEsol, and along the soft and polar ones (8 in r²SCAN+rVV10 and 8 in the LDA) in the others, with PBEsol's between the rest. Optical permittivities and Born charges are by perturbation theory, which VASP doesn't have for meta-GGAs. So each permittivity that is labelled r²SCAN+rVV10 has that functional's structure and forces, but PBEsol's optical part and Born charges on that structure. For fields of 1 MV/cm, the atoms are relaxed at fixed strain under the field's forces on their zero-field Born charges, with the symmetry that the field leaves. Gaps are on a finer mesh through Γ. A hybrid's is for the r²SCAN+rVV10 structure, as PBEsol's gap there plus the hybrid's change from it on a coarse mesh. The dielectric-dependent hybrid is PBE0 with its share of exact exchange set to 1 over PBEsol's mean optical permittivity there.", "definitions": "Permittivities are relative and at fixed strain, for one domain with classical ions at 0 K, and have no part from moving walls, hopping defects or carriers. a, b and c are the conventional axes of the ideal perovskite structure, as this cell deforms them. Where it shears them, values along a, b and c are along the three perpendicular directions that lie nearest to them. A mean is a third of the trace. A numerical range is for every force constant being 0.1 eV/Å² stiffer or softer, and a permittivity is given as over a value where a direction that carries a dipole is too flat to resolve. The permittivity between two fields is the change in electric displacement over the change in field, each applied to the relaxed cell. An axis's soft mode is the lowest transverse vibration that gives at least a tenth of the ions' permittivity along it, or else the one that gives most. Where several give about a tenth, a slight change in the forces can change which that is. Even with no strain, a film's plane can split equal vibrations, and so their share. A negative frequency is an imaginary one. A polar distortion is one that allows a polarisation which the ions on their ideal sites wouldn't, and may be only a dopant's off-centring. Shifts are from the nearest ideal sites, less the anions' mean shift. Their polarisation has no part from the electrons, and includes that of the atoms that move around a dopant or vacancy, which isn't ferroelectricity. Space groups hold within 0.012 Å, and coordinations are Hoppe's effective ones. A cell's framework is the bonds of the cations on Al's sites, up to 1.3 times each one's mean length. The cell counts as its phase while it keeps most of the ideal framework's bonds, gains few others, and keeps roughly its shape, so it may be tilted, distorted, or rebuilt around a dopant.", "known_errors": ["Against measurements, where the first method is judged by marks that were set beforehand. In these checks alone, a cell with any polar distortion counts as having a 1/ε of 0, since none of the measured crystals is ferroelectric.", "1/ε of zirconates, hafnates, scandates and like perovskites at room temperature, in r²SCAN+rVV10, PBEsol and the LDA: 22 values are off by a mean 10%, 13% and 11%, or with signs −2.5%, −8% and −2.3% (mark 20%). That passes.", "1/ε between undoped oxides or their axes, in r²SCAN+rVV10, PBEsol and the LDA: 20 changes are off by 23%, 24% and 26% of their mean size (mark 50%); the sign is right in 20, 20 and 20 of 20 (mark 80%). That passes. Scored again afterwards, with each polar cell's own permittivity: 20 changes are off by 24%, 26% and 26% of their mean size; the sign is right in 20, 19 and 20 of 20.", "Anatase's soft mode under strain, with no measurement on strained rutile, in r²SCAN+rVV10, PBEsol and the LDA: 3 changes are off by 113%, 121% and 62% of their mean size (mark 50%); the sign is right in 3, 3 and 3 of 3 (mark 100%). That misses.", "The permittivity in a field has no check against measurements for such oxides.", "Undoped oxides' soft modes at room temperature, in r²SCAN+rVV10, PBEsol and the LDA: 11 values are off by a mean 17%, 27% and 15%, or with signs −14%, −27% and −9% (mark 15%). That misses.", "Lattice constants from rutile to RuO₂, IrO₂ and SnO₂, in r²SCAN+rVV10, PBEsol and the LDA: 6 changes are off by 10%, 17% and 16% of their mean size (mark 20%); the sign is right in 6, 6 and 6 of 6 (mark 100%). That passes.", "Undoped oxides' lattice constants at room temperature, in r²SCAN+rVV10, PBEsol and the LDA: 12 values are off by a mean 0.2%, 0.3% and 1.2%, or with signs −0.2%, −0.3% and −1.2% (mark 0.5%). That passes.", "Undoped oxides' optical permittivity, which for the first method is PBEsol's on its structure, in r²SCAN+rVV10, PBEsol and the LDA: 7 values are off by a mean 15%, 16% and 15%, or with signs 15%, 16% and 15% (mark 10%). That misses.", "Undoped oxides' gaps, mostly optical ones, in HSE06, the dielectric-dependent hybrid, r²SCAN+rVV10, PBEsol and the LDA: 18 values are off by a mean 8%, 6%, 29%, 42% and 40%, or with signs −2.6%, 3.0%, −29%, −42% and −40% (mark 10%); 11 changes are off by 38%, 20%, 38%, 48% and 43% of their mean size (mark 50%); the sign is right in 10, 11, 10, 9 and 10 of 11 (mark 80%). That passes.", "A ferroelectric cell's permittivity is that of one frozen domain. So a dopant or strain that makes it more polar can lower it here, and yet raise it at room temperature, by bringing the Curie point nearer. No such permittivity has a check against measurements.", "A finer k-mesh moved a soft mode's force constant by up to 0.1 eV/Å² in rutile, anatase and SrTiO₃, which is about 3% of a permittivity of 100, and 30% of one of 1,000. Equivalent axes can differ by as much. Four cases were repeated whole on finer meshes, which moved their gaps by under 1%.", "In the first 63 repeats in Quantum ESPRESSO, with other potentials, PBEsol's 1/ε differed by a median 3%. Soft crystals differed more: KTaO₃'s permittivity was about 330 here and 2,500 there, and BaO's 109 and 75.", "The learned potential slightly favours polar forms. Of the first 135 cells that were searched again from another seed, two ended lower, by 1 and 4 meV per formula unit. "], "static_permittivity_normal_to_the_film": {"r²SCAN+rVV10": 23.6, "PBEsol": 24.3, "LDA": 23.2}, "static_permittivity_along_a_b_c": {"r²SCAN+rVV10": [36.2, 36.2, 23.6], "PBEsol": [37.5, 37.5, 24.3], "LDA": [34.3, 34.3, 23.2]}, "mean_static_permittivity": {"r²SCAN+rVV10": 32.0, "PBEsol": 33.1, "LDA": 30.6}, "principal_static_permittivities": {"r²SCAN+rVV10": [23.6, 31.4, 41.1], "PBEsol": [24.3, 30.5, 44.5], "LDA": [23.2, 28.6, 39.9]}, "optical_permittivity_along_a_b_c": {"PBEsol on the r²SCAN+rVV10 structure": [4.85, 4.85, 4.69], "PBEsol": [4.82, 4.82, 4.64], "LDA": [4.79, 4.79, 4.63]}, "normal to the film": {"static_permittivity's_numerical_range": {"r²SCAN+rVV10": [23.3, 23.9], "PBEsol": [24.0, 24.7], "LDA": [22.9, 23.4]}, "permittivity_between_fields_of_±1_MV_per_cm": {"r²SCAN+rVV10": 23.5, "PBEsol": 24.3, "LDA": 23.2}, "polarisation_gained_in_each_field_uC_per_cm2": {"r²SCAN+rVV10": [2.0, 2.0], "PBEsol": [2.07, 2.07], "LDA": [1.96, 1.96]}, "energy_stored_in_each_field_J_per_cm3": {"r²SCAN+rVV10": [1.0, 1.0], "PBEsol": [1.03, 1.03], "LDA": [0.98, 0.98]}}, "soft_mode_along_a_b_c_per_cm": {"r²SCAN+rVV10": [141, 141, 171], "PBEsol": [132, 132, 166], "LDA": [142, 142, 173]}, "its_share_of_the_ions'_permittivity": {"r²SCAN+rVV10": [0.49, 0.49, 0.8], "PBEsol": [0.52, 0.52, 0.8], "LDA": [0.5, 0.5, 0.79]}, "the_cell's_lowest_and_highest_optical_vibration_per_cm": {"PBEsol": [41, 722]}, "gap_eV": {"r²SCAN+rVV10": 3.84, "PBEsol": 3.42, "LDA": 3.41, "HSE06": 4.8, "dielectric-dependent hybrid": 5.18}, "dielectric-dependent_hybrid's_share_of_exact_exchange": 0.208, "space_group": {"r²SCAN+rVV10": "Imma", "PBEsol": "Imma", "LDA": "Imma"}, "a_b_c_A": {"r²SCAN+rVV10": [3.894, 3.894, 3.696], "PBEsol": [3.893, 3.893, 3.692], "LDA": [3.861, 3.861, 3.663]}, "angles_deg": {"r²SCAN+rVV10": [90.0, 90.0, 90.0], "PBEsol": [90.0, 90.0, 90.0], "LDA": [90.0, 90.0, 90.0]}, "volume_per_formula_unit_A3": {"r²SCAN+rVV10": 56.05, "PBEsol": 55.95, "LDA": 54.61}, "mean_polar_shift_of_Al_along_a_b_c_A": {"r²SCAN+rVV10": [0.0, 0.0, 0.0], "PBEsol": [0.0, 0.0, 0.0], "LDA": [0.0, 0.0, 0.0]}, "mean_angle_at_the_anions_that_join_octahedra_deg": {"r²SCAN+rVV10": 168.2, "PBEsol": 165.9, "LDA": 166.8}, "as_a_film": {"normal_along_a_b_c": [0.0, 0.0, 1.0], "mean_stress_in_the_plane_GPa": {"r²SCAN+rVV10": 9.7, "PBEsol": 9.2, "LDA": 9.9}, "energy_over_the_stress-free_cell_meV_per_formula_unit": {"r²SCAN+rVV10": 101.1, "PBEsol": 94.0, "LDA": 99.0}}, "what_explains_them_in_r²SCAN+rVV10": {"by_element": {"La": {"mean_bond_A": 2.664, "shortest_bond_A": 2.499, "coordination": 10.9, "largest_shift_A": 0.0, "mean_PBEsol_born_charge_along_a_b_c_e": [4.49, 4.49, 4.25]}, "Al": {"mean_bond_A": 1.919, "shortest_bond_A": 1.865, "coordination": 5.9, "largest_shift_A": 0.0, "mean_PBEsol_born_charge_along_a_b_c_e": [2.96, 2.96, 2.92]}, "O": {"largest_shift_A": 0.25, "mean_PBEsol_born_charge_along_a_b_c_e": [-2.48, -2.48, -2.39]}}, "framework's_bonds": {"ideal": 24, "lost": 0, "new": 0}, "valence_edge": {"over_the_mean_potential_at_the_oxygen_cores_eV": 121.94, "elements'_shares": {"O": 0.96}}, "conduction_edge": {"over_the_mean_potential_at_the_oxygen_cores_eV": 125.79, "elements'_shares": {"La": 0.88, "O": 0.12}}}, "changes": {"from": "perovskite LaAlO₃, as a (001) film at 0% biaxial strain", "1000 over the static permittivity normal to the film": {"r²SCAN+rVV10": 4.5, "PBEsol": 4.1, "LDA": 4.0, "methods_agree_on_the_sign": "yes"}, "1000 over the mean static permittivity": {"r²SCAN+rVV10": -6.8, "PBEsol": -7.0, "LDA": -6.5, "methods_agree_on_the_sign": "yes"}, "the permittivity between fields of ±1 MV/cm normal to the film": {"r²SCAN+rVV10": -2.8, "PBEsol": -2.7, "LDA": -2.4, "methods_agree_on_the_sign": "yes"}, "the gap, in eV": {"r²SCAN+rVV10": -0.47, "PBEsol": -0.34, "LDA": -0.34, "HSE06": -0.49, "dielectric-dependent hybrid": -0.48, "methods_agree_on_the_sign": "yes"}}, "wholly_in_r²SCAN+rVV10": {"method": "The same structure and force constants, with r²SCAN+rVV10's own optical permittivity and Born charges, from finite fields on a k-mesh of their own. In tests in PBEsol, such meshes made the optical permittivity 2 to 3% too low.", "static_permittivity_along_a_b_c": [35.4, 35.4, 23.0], "optical_permittivity_along_a_b_c": [4.43, 4.43, 4.29]}, "a_further_search": "A search three times as long as the first, from another seed, ended no more than 0.5 meV per formula unit lower in PBEsol.", "r²SCAN+rVV10_structure": {"cell_A": [[3.894, 0.0, 3.696], [-3.894, 0.0, 3.696], [0.0, -7.788, 0.0]], "fractional_positions": {"La": "0.9995 0.0005 0.5004; 0.0005 0.9995 0.9996; 0.5005 0.4995 0.4996; 0.4995 0.5005 0.0004", "Al": "0.0000 0.5000 0.7500; 0.0000 0.5000 0.2500; 0.5000 0.0000 0.7500; 0.5000 0.0000 0.2500", "O": "0.0229 0.5229 0.5000; 0.9771 0.4771 0.0000; 0.2729 0.2729 0.7500; 0.4771 0.9771 0.5000; 0.2271 0.2271 0.2500; 0.5229 0.0229 0.0000; 0.2273 0.7727 0.7727; 0.2727 0.7273 0.2273; 0.7727 0.2273 0.7273; 0.7271 0.7271 0.7500; 0.7273 0.2727 0.2727; 0.7729 0.7729 0.2500"}}, "run_times": ["a search with the learned potential PET-MAD, 3 runs (20 atoms): 85 to 97 s each on 16 vCPUs (AMD EPYC, Intel Xeon).", "PBEsol relaxation in VASP, 12 runs (20 atoms): 97 to 380 s each on 16 vCPUs (AMD EPYC, Intel Xeon).", "PBEsol forces on displaced atoms in VASP, 4 runs (20 atoms): 521 to 889 s each on 16 vCPUs (AMD EPYC, Intel Xeon).", "r²SCAN+rVV10 relaxation in VASP, 2 runs (20 atoms): 671 to 1,084 s each on 16 vCPUs (AMD EPYC).", "PBEsol permittivity and Born charges by perturbation theory in VASP, 3 runs (20 atoms): 421 to 805 s each on 16 vCPUs (AMD EPYC).", "r²SCAN+rVV10 forces on displaced atoms in VASP, 4 runs (20 atoms): 494 to 707 s each on 16 vCPUs (AMD EPYC, Intel Xeon).", "r²SCAN+rVV10 relaxation under constant forces in VASP (20 atoms): 445 s on 16 vCPUs (AMD EPYC).", "r²SCAN+rVV10 levels on a fine mesh in VASP (20 atoms): 245 s on 16 vCPUs (Intel Xeon).", "PBEsol relaxation under constant forces in VASP (20 atoms): 76 s on 16 vCPUs (Intel Xeon).", "PBEsol levels on a fine mesh in VASP, 3 runs (20 atoms): 94 to 145 s each on 16 vCPUs (AMD EPYC, Intel Xeon).", "LDA relaxation in VASP, 2 runs (20 atoms): 207 to 229 s each on 16 vCPUs (AMD EPYC).", "LDA forces on displaced atoms in VASP, 2 runs (20 atoms): 360 to 398 s each on 16 vCPUs (AMD EPYC).", "LDA permittivity and Born charges by perturbation theory in VASP (20 atoms): 305 s on 16 vCPUs (AMD EPYC).", "LDA relaxation under constant forces in VASP (20 atoms): 129 s on 16 vCPUs (AMD EPYC).", "LDA levels on a fine mesh in VASP (20 atoms): 122 s on 16 vCPUs (AMD EPYC).", "HSE06 single point in VASP, 2 runs (20 atoms): 232 to 255 s each on 32 vCPUs (AMD EPYC, Intel Xeon).", "dielectric-dependent hybrid single point in VASP (20 atoms): 244 s on 32 vCPUs (AMD EPYC).", "r²SCAN+rVV10 permittivity and Born charges in finite fields in VASP (20 atoms): 1,386 s on 32 vCPUs (AMD EPYC)."]}